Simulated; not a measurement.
{"formula": "NaCo2F5", "space_group": "Cmcm", "property": "orbital make-up of the electronic states", "method": {"name": "r²SCAN+U (U = 2.3 eV on Co), with Löwdin's projections of the states", "program": "our DFT code", "known_error": "In our tests on eleven compounds of Cr to Ni, VASP's U, which acts on other orbitals than our DFT code's, gave the d states 1 to 9 points more of the valence edge, in one made the lowest empty state another band's, and moved the d states' centre up by up to 0.4 eV and the anion's p down by up to 0.6 in the five where those were compared, while another choice of orbitals often changes a share by 10 to 60% of itself."}, "notes": ["Our DFT code projects the states on free atoms' orbitals, made orthogonal by Löwdin's method, and our own script averages over energy, so counts and shares are approximate.", "A shell's centre is the mean energy of the middle 80% of its filled states, over all its element's atoms, and its marks are the means around their 10% and 90% points. Its count includes its share of the bonds, so a formally empty shell has one too.", "What a shell has below the lowest energy that is counted, as in the 2s bands of N, O and F, is left out, so its count can be short.", "Energies are from the valence-band top, and states are counted down to −12 eV. A shell may have gaps between its marks, so its centre is a mean and needn't be a level. Weight in a distant band can pull a mark far out, and the centre too.", "The U lowers the filled states of the shell that it acts on and raises the empty ones, so these figures depend on its size.", "The shares of the highest filled and the lowest empty state are means over any states that are degenerate with them. Those within 0.3 eV can differ, since a flatter band nearby can outweigh that state.", "The rest of the states lies in shells that aren't named, such as most elements' outer s, or in no orbital, as between the atoms. At the lowest empty state it is so large that the named shells are a poor description. Most metals' empty p shells aren't projected on, so their neighbours' counts and shares take in part of that weight.", "The remaining notes are on the crystal's structure and ground state.", "In our tests on five chlorides and bromides, the gap in r²SCAN with a U was up to 1.5 eV too narrow. We have tested no fluoride, whose gap may be several eV too narrow.", "r²SCAN+U can choose the wrong magnetic order, or give one to a crystal that really has none."], "caution": "The crystal's structure or ground state is in some doubt; see the notes after the results.", "values": {"filled_shells": {"Co 3d": {"electrons_per_atom": 7.1, "centre_eV": -2.07, "lower_mark_eV": -5.3, "upper_mark_eV": -0.1}, "F 2p": {"electrons_per_atom": 5.8, "centre_eV": -3.82, "lower_mark_eV": -5.6, "upper_mark_eV": -1.8}}, "shares_within_0.3_eV_of_the_valence_band_top_percent": {"Co 3d": 86, "F 2p": 13, "the rest": 1}, "shares_within_0.3_eV_of_the_conduction_band_bottom_percent": {"Co 3d": 94, "F 2p": 3, "the rest": 3}, "shares_of_the_highest_filled_state_percent": {"Co 3d": 84, "F 2p": 15, "the rest": 1}, "shares_of_the_lowest_empty_state_percent": {"Co 3d": 2, "F 2p": 1, "the rest": 97}}, "structure": {"cell": {"a": 3.871, "b": 10.695, "c": 9.899}, "sites": [["Na", "4c", 0, 0.0893, 0.25], ["Co", "8f", 0, 0.3622, 0.0589], ["F", "4c", 0, 0.2972, 0.25], ["F", "8f", 0, 0.1701, 0.5086], ["F", "8f", 0, 0.4595, 0.6206]], "relaxed_in": "r²SCAN+U (U = 2.3 eV on Co)", "starting_structure": "a calculated one from the Alexandria database"}, "ground_state": {"method": "r²SCAN+U", "program": "our DFT code", "energy_above_hull_meV_per_atom": 48, "magnetic_order": "antiferromagnetic"}, "notes_on_the_results": {"notes": ["The remaining notes are on the crystal's structure and ground state.", "The electrons with a U may settle in several states, and this is the lowest that a search found in this cell."]}, "run_times": {"this_property": ["Our DFT code, r²SCAN+U single point with density of states (32 atoms, 60 k-points, 528-point k-mesh for the density of states, spin-polarised): 1.7 min on 16 vCPUs (AMD EPYC)."]}}